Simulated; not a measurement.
{"formula": "C14H14Cl2Zr", "space_group": "C2/c", "property": "spin–orbit splittings at the band edges", "method": {"name": "r²SCAN with spin–orbit coupling", "program": "dft", "known_error": "In our tests on 11 semiconductors with no atom heavier than tellurium, r²SCAN's split-off energies were typically 5% under the measured ones (in Carrier and Wei, arXiv:cond-mat/0403409), while its gaps are usually too narrow, and its spin splittings have had only one test against measurement (Sakano et al., arXiv:1205.3005)."}, "notes": ["The bands, and so the gap, were made self-consistent with spin–orbit coupling, with no atom moved.", "The crystal has an inversion, which with time reversal keeps every level twofold, so no band's spins are split.", "Coordinates of k are in the reciprocal axes of the conventional cell.", "The remaining notes are on the crystal's structure and ground state.", "In a crystal of molecules, the gap in r²SCAN+rVV10 was typically 35 to 45% narrower than by G₀W₀ in our tests."], "structure": {"cell": {"a": 14.402, "b": 6.576, "c": 14.064, "beta": 103.25}, "sites": [["Zr", "4e", 0, 0.2176, 0.25], ["C", "8f", 0.039, 0.4626, 0.3879], ["C", "8f", 0.0674, 0.272, 0.4311], ["C", "8f", 0.1004, 0.4888, 0.8252], ["C", "8f", 0.1452, 0.1989, 0.3947], ["C", "8f", 0.1645, 0.3485, 0.3281], ["C", "8f", 0.194, 0.0069, 0.4205], ["C", "8f", 0.2244, 0.4554, 0.1028], ["H", "8f", 0.0181, 0.4428, 0.599], ["H", "8f", 0.0354, 0.1917, 0.4824], ["H", "8f", 0.0978, 0.3511, 0.7827], ["H", "8f", 0.1594, 0.099, 0.9608], ["H", "8f", 0.1885, 0.4397, 0.6419], ["H", "8f", 0.1916, 0.3083, 0.0842], ["H", "8f", 0.219, 0.3384, 0.2869], ["Cl", "8f", 0.0901, 0.0267, 0.6743]], "relaxed_in": "r²SCAN+rVV10", "starting_structure": "a measured one from the Crystallography Open Database"}, "values": {"r²SCAN_gap_without_the_coupling_eV": 2.57, "r²SCAN_gap_with_the_coupling_eV": 2.57, "valence_top_at": "Γ", "conduction_bottom_at": "near k = (0.19, 0.48, −0.06)", "valence_spin_splitting_meV": 0, "valence_spin_splitting_coefficient_α_eV_Å": 0, "conduction_spin_splitting_meV": 0, "conduction_spin_splitting_coefficient_α_eV_Å": 0}, "ground_state": {"method": "r²SCAN+rVV10", "program": "dft", "energy_above_hull_meV_per_atom": 157, "magnetic_order": "none"}, "notes_on_the_results": {"notes": ["Without the coupling, neither edge is a threefold level that lies clear of the other bands, so no split-off energy is given."]}, "run_times": {"this_property": ["r²SCAN single point, 2 runs (62 atoms): 9 s (16 k-points) and 16 s (72 k-points) on 16 vCPUs (Intel Xeon).", "r²SCAN single point with band energies, 2 runs (62 atoms, 16 k-points): 11 s (bands at 41 k-points) and 16 s (bands at 52 k-points) on 16 vCPUs (AMD EPYC).", "r²SCAN+SOC single point with band energies (62 atoms, 16 k-points, with a search for the band edges over many further k-points): 39 s on 16 vCPUs (Intel Xeon).", "Together these used 24 vCPU-minutes."]}}